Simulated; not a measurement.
{"formula": "MgNbZn6", "space_group": "P4/mmm", "property": "plasma frequency and Fermi velocity", "method": {"name": "r²SCAN", "program": "The DFT code and BoltzTraP2 26.3.1", "known_error": "In our tests on 28 metals, its plasma frequencies missed the measured ones by 13% in the median and were mostly too high, most of all in the magnets Fe and FeSn, at 1.7 and 2.6 times the measured."}, "notes": ["BoltzTraP2 interpolated the bands from 168 irreducible k-points. The sums over the Fermi surface are at 300 K, without spin–orbit coupling. The plasma frequency is Drude's, unscreened. All electrons are taken to have one mean free path λ, which isn't calculated. Correlations that make electrons heavier are left out."], "structure": {"cell": {"a": 3.959, "c": 7.778}, "sites": [["Mg", "1a", 0, 0, 0], ["Nb", "1b", 0, 0, 0.5], ["Zn", "1c", 0.5, 0.5, 0], ["Zn", "1d", 0.5, 0.5, 0.5], ["Zn", "4i", 0, 0.5, 0.2529]], "relaxed_in": "r²SCAN", "starting_structure": "a calculated one from the Alexandria database"}, "values": {"plasma_frequency_eV": 4.18, "rms_fermi_velocity_1e5_m_per_s": 4.67, "resistivity_times_mean_free_path_1e-16_ohm_m2": 15.4, "lowest_plasma_frequency_eV": 3.81, "highest_plasma_frequency_eV": 4.35, "resistivity_times_mean_free_path_along_best_axis_1e-16_ohm_m2": 14.6, "resistivity_times_mean_free_path_along_worst_axis_1e-16_ohm_m2": 17.4}, "ground_state": {"method": "r²SCAN", "program": "dft", "energy_above_hull_meV_per_atom": 90, "magnetic_order": "none"}, "notes_on_the_results": {"notes": ["The plasma frequency is 4.35 eV in the ab plane and 3.81 along c, with a root mean square of 4.18. On their own k-mesh, these sums have 0.47 states per eV and atom at the Fermi level.", "The resistivity times λ is 14.6 × 10⁻¹⁶ Ω m² in the ab plane and 17.4 along c, with a harmonic mean of 15.4."]}, "run_times": {"this_property": ["r²SCAN single point with band energies, 2 runs (8 atoms, 384 k-points): 10 s (bands at 168 k-points) and 21 s (bands at 72 k-points) on 4 vCPUs (Intel Xeon).", "r²SCAN single point with band energies (8 atoms, 384 k-points, bands at 320 k-points): 13 s on 16 vCPUs (Intel Xeon).", "BoltzTraP2, band interpolation and Boltzmann transport, 2 runs (8 atoms, 5 bands): 6 s (72 irreducible k-points) and 6 s (168 irreducible k-points) on 4 vCPUs (AMD EPYC).", "Together these used 6.3 vCPU-minutes."]}}